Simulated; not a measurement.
{"material": "amorphous SiO₂/largely crystalline HfO₂ with an oxide layer of 50% Bi and 50% Sn, at 3.6×10¹⁴ cations/cm²", "family": "thinner and thicker dipole layers between amorphous silica and largely crystalline hafnia", "design": {"dopant": "Bi", "codopant": "Sn", "share": 50, "cations": 4}, "added_cations_1e14_per_cm2": {"Bi": 1.81, "Sn": 1.81}, "method": "Learned potentials made this structure. NEP89 quenched the two films, and PET-MAD relaxed them, and then, with every mass set to 25 u, melted the middle of the stack at 5000 K, held it at 3200 K for 4.5 ps, cooled it to 1400 K in 9 ps and then to 100 K, and relaxed it. r²SCAN at 500 eV (PAW, Γ point, dipole correction) then relaxed it for up to 12 steps, towards 0.12 eV/Å. Atoms tagged 0 stayed where the potentials put them, and those tagged 2 moved as one body. The undoped stacks' and crystalline oxides' values were calculated beforehand in the DFT code, with the same PAW files. A threshold shift is the vacuum step of a blank, which is the same stack with a layer of HfO₂, less this stack's. The blank's layer has as many cations as this one. What HSE06 adds to the blank is taken from a blank with eight. No cell was tested for whether bonds still join the silica to the hafnia.", "check_against_measurements": "At this dose the method failed its check. With La, Al and Y, mean shifts from the blank were 0.165 V off, where predicting no shift gives 0.166, though the three came out in the measured order. From the stack with no layer, which wasn't the check's zero, they were 0.05 V off. The measured values were interpolated or scaled from other doses, and the other elements and quantities are unchecked at this one. No measured shift was compared for Bi. No measured shift was compared for Sn.", "limits": "There is no silicon channel, gate metal or fixed charge, and the layer was put at the interface by hand. The potentials have no explicit long-range electrostatics. PET-MAD's energies favour large dipoles more than r²SCAN's do, so it probably exaggerates differences between layers. The slab's free faces can set its gap. The melt's height is fixed by an assumed volume for each oxide, which the added thickness mostly repeats.", "note": "This is one small glass. Its step scatters from glass to glass by 0.6 to 1.2 V, depending on the layer, so only the mean of many is a prediction. A state's shares are as the DFT code divides it among the atoms, and another division would give other shares.", "zero_of_the_shifts": "The blank only adds HfO₂ to HfO₂, which should shift nothing, yet its vacuum step lies 0.21 ± 0.05 V from that of the stack with no layer, for an unknown cause. So the zero of these shifts is unsure by about that much, and those from the blank were mostly more negative than the measured ones. This layer's mean shift is negative from the blank and positive from the stack with no layer, so the calculation doesn't show which way it moves a threshold.", "threshold_shift_of_all_cells_V": {"mean": -0.192, "standard_error": 0.061, "cells": 123, "mean_from_the_stack_with_no_layer": 0.01}, "r2SCAN": {"vacuum_step_hafnia_less_silica_eV": -1.452, "slab_gap_eV": 2.659, "highest_filled_state_shares": {"O": 0.87, "Si": 0.0, "Hf": 0.03, "Sn": 0.0, "Bi": 0.09}, "lowest_empty_state_shares": {"O": 0.38, "Si": 0.01, "Hf": 0.03, "Sn": 0.0, "Bi": 0.58}, "threshold_shift_V": -0.433, "largest_force_left_eV_per_angstrom": 0.055, "dopants": {"Bi": {"effective_coordination_number": 3.89, "oxygen_bond_angstrom": 2.21, "share_of_its_oxygens_on_Si": 0.11, "share_of_its_oxygens_on_Hf": 0.89}, "Sn": {"effective_coordination_number": 5.77, "oxygen_bond_angstrom": 2.062, "share_of_its_oxygens_on_Si": 0.17, "share_of_its_oxygens_on_Hf": 0.92}}, "Si_O_Si_bridges": 45, "oxygens_on_one_Si": 6, "O_O_bonds": 0}, "structure_from_the_learned_potentials": {"cell_angstrom": [10.5, 10.5, 29.0], "elements": "O O Si O Si Si Si O O O O Si O O O O O O O Si O Si O Si O Si Si O O Si O Si O O O O O Si O O Si O Si Si O O Si O O O O Si Si O O O Si O Si O O O O O O O O Si O Si Si O Hf O O Hf O Hf O O Hf O Hf O O O O O Hf Hf O O Hf O O O O Hf O O Hf O O O O O O O Hf Hf O O O O Hf O Hf O Hf Hf O O Hf Hf Hf O O Hf O O Hf O Hf O O O O Hf O Hf O O O O O O Sn Bi Sn O O Bi O O O", "tags": "01110001101101101001010101101101101111000100010111111011000110001001110122111111122221211221121121211211112212212122222112221121222221112211212111111111111", "positions_angstrom": [[1.367, 3.552, 9.398], [2.297, 3.851, 11.953], [7.055, 4.659, 9.875], [4.951, 3.225, 12.586], [2.68, 0.043, 7.603], [1.785, 3.06, 7.902], [7.221, 2.867, 6.287], [3.711, 8.21, 11.074], [8.411, 0.795, 11.081], [1.906, 1.447, 7.835], [6.419, 9.425, 11.653], [3.852, 7.507, 12.537], [5.672, 4.278, 8.99], [0.448, 8.203, 14.142], [4.825, 6.236, 12.554], [3.459, 10.0, 8.949], [4.366, 0.4, 12.124], [0.466, 3.497, 6.977], [2.461, 7.602, 8.929], [2.832, 0.788, 12.459], [6.526, 1.433, 5.886], [0.875, 6.946, 13.164], [8.234, 2.994, 7.639], [7.74, 9.842, 10.85], [9.153, 5.465, 6.909], [6.396, 5.922, 12.782], [6.38, 0.814, 15.295], [6.089, 9.77, 7.12], [8.742, 8.578, 10.973], [5.414, 9.866, 12.813], [8.081, 5.749, 9.227], [10.329, 8.762, 11.095], [0.118, 0.227, 14.755], [5.876, 3.805, 6.5], [2.203, 10.006, 13.211], [2.486, 6.93, 13.138], [6.808, 5.392, 11.31], [1.312, 2.922, 10.959], [10.291, 7.312, 8.222], [7.688, 7.738, 7.697], [4.943, 3.433, 7.81], [9.755, 1.619, 17.669], [8.811, 6.591, 8.03], [9.366, 3.856, 6.757], [3.839, 0.305, 6.455], [3.468, 4.201, 14.552], [5.399, 0.698, 6.852], [2.012, 1.426, 11.179], [10.207, 2.786, 11.392], [7.159, 7.144, 13.551], [7.668, 2.623, 12.664], [3.409, 3.422, 13.124], [8.583, 2.391, 11.33], [5.242, 8.067, 8.91], [7.86, 3.289, 10.206], [2.872, 1.947, 13.595], [3.756, 8.474, 9.481], [8.5, 3.417, 5.367], [6.584, 8.789, 8.287], [6.15, 2.35, 14.822], [0.434, 7.356, 11.641], [1.533, 9.385, 7.306], [3.312, 3.668, 7.6], [7.314, 9.8, 9.336], [6.416, 10.442, 13.924], [0.505, 9.265, 9.699], [5.182, 1.82, 8.042], [0.661, 9.738, 13.646], [8.918, 3.333, 15.006], [6.367, 3.187, 13.46], [1.046, 8.33, 8.485], [10.438, 9.925, 12.217], [8.371, 9.803, 22.098], [4.873, 0.738, 23.626], [10.191, 6.744, 18.045], [10.047, 2.93, 19.423], [1.327, 9.563, 19.857], [4.926, 5.617, 18.38], [6.646, 1.548, 18.043], [1.333, 1.82, 19.448], [9.622, 1.67, 15.65], [10.119, 5.671, 21.817], [1.367, 4.552, 22.102], [3.121, 0.415, 21.814], [3.12, 5.662, 21.808], [6.638, 9.509, 17.989], [10.121, 0.42, 21.806], [0.819, 2.845, 15.636], [10.201, 4.76, 15.461], [6.621, 7.138, 23.199], [1.369, 0.737, 23.627], [0.183, 5.628, 13.747], [3.164, 8.199, 19.507], [1.366, 3.179, 23.576], [1.505, 5.188, 16.334], [7.882, 0.571, 15.934], [4.866, 3.18, 23.58], [8.359, 5.575, 18.222], [3.119, 3.136, 21.62], [4.962, 7.003, 19.8], [6.618, 2.914, 19.513], [8.368, 5.991, 23.633], [9.769, 9.461, 17.927], [3.348, 4.26, 17.902], [1.416, 7.111, 19.801], [1.384, 4.314, 19.861], [10.12, 8.394, 21.62], [6.62, 8.392, 21.616], [6.619, 8.205, 19.512], [10.121, 7.141, 23.205], [4.87, 5.989, 23.622], [3.198, 6.744, 18.024], [10.121, 3.144, 21.619], [8.404, 4.301, 19.932], [3.121, 7.136, 23.195], [3.12, 8.388, 21.611], [10.122, 1.887, 23.2], [6.622, 0.419, 21.809], [6.621, 1.885, 23.204], [3.109, 2.897, 19.461], [4.747, 1.77, 19.613], [8.372, 0.737, 23.626], [1.37, 9.802, 22.098], [3.121, 1.885, 23.204], [10.093, 8.184, 19.495], [4.832, 4.303, 19.97], [8.37, 8.432, 23.572], [1.403, 5.694, 18.32], [4.87, 8.43, 23.57], [8.372, 3.179, 23.574], [4.87, 4.547, 22.101], [6.621, 5.667, 21.81], [8.371, 4.554, 22.104], [3.132, 1.828, 17.456], [4.586, 8.632, 13.456], [8.316, 9.526, 20.011], [1.372, 8.431, 23.571], [4.872, 9.801, 22.098], [4.921, 9.544, 19.95], [4.917, 0.302, 18.122], [1.372, 5.99, 23.628], [9.975, 4.259, 17.847], [6.615, 3.14, 21.623], [8.617, 5.957, 16.08], [5.14, 0.306, 16.142], [8.29, 7.01, 19.646], [8.244, 0.291, 18.308], [7.524, 7.646, 15.568], [2.644, 3.392, 16.157], [6.608, 4.729, 13.857], [6.607, 4.361, 18.077], [1.358, 0.206, 17.957], [6.535, 6.843, 17.64], [8.409, 1.774, 19.8], [3.268, 9.554, 18.003]]}, "structure_after_r2SCAN": {"cell_angstrom": [10.5, 10.5, 29.0], "elements": "O O Si O Si Si Si O O O O Si O O O O O O O Si O Si O Si O Si Si O O Si O Si O O O O O Si O O Si O Si Si O O Si O O O O Si Si O O O Si O Si O O O O O O O O Si O Si Si O Hf O O Hf O Hf O O Hf O Hf O O O O O Hf Hf O O Hf O O O O Hf O O Hf O O O O O O O Hf Hf O O O O Hf O Hf O Hf Hf O O Hf Hf Hf O O Hf O O Hf O Hf O O O O Hf O Hf O O O O O O Sn Bi Sn O O Bi O O O", "tags": "01110001101101101001010101101101101111000100010111111011000110001001110122111111122221211221121121211211112212212122222112221121222221112211212111111111111", "positions_angstrom": [[1.367, 3.552, 9.398], [2.221, 4.052, 11.923], [7.008, 4.731, 9.879], [4.893, 3.501, 12.522], [2.68, 0.043, 7.603], [1.785, 3.06, 7.902], [7.221, 2.867, 6.287], [3.672, 8.347, 11.089], [8.388, 0.922, 11.05], [1.906, 1.447, 7.835], [6.384, 9.665, 11.678], [3.811, 7.71, 12.579], [5.672, 4.278, 8.99], [0.36, 8.513, 14.169], [4.758, 6.421, 12.563], [3.459, 10.0, 8.949], [4.34, 0.626, 12.211], [0.466, 3.497, 6.977], [2.461, 7.602, 8.929], [2.82, 1.028, 12.57], [6.526, 1.433, 5.886], [0.837, 7.222, 13.252], [8.234, 2.994, 7.639], [7.716, 9.97, 10.851], [9.153, 5.465, 6.909], [6.345, 6.141, 12.714], [6.28, 1.152, 15.295], [6.089, 9.77, 7.12], [8.73, 8.733, 11.078], [5.393, 10.084, 12.854], [8.081, 5.749, 9.227], [10.325, 8.902, 11.116], [-0.074, 0.602, 14.603], [5.876, 3.805, 6.5], [2.177, 10.294, 13.386], [2.45, 7.218, 13.259], [6.7, 5.559, 11.245], [1.277, 3.044, 10.982], [10.291, 7.312, 8.222], [7.688, 7.738, 7.697], [4.943, 3.433, 7.81], [9.587, 2.255, 17.636], [8.811, 6.591, 8.03], [9.366, 3.856, 6.757], [3.839, 0.305, 6.455], [3.38, 4.576, 14.459], [5.399, 0.698, 6.852], [2.002, 1.584, 11.262], [10.172, 2.91, 11.411], [7.094, 7.399, 13.429], [7.613, 2.759, 12.656], [3.36, 3.7, 13.089], [8.557, 2.508, 11.34], [5.242, 8.067, 8.91], [7.819, 3.384, 10.224], [2.871, 2.241, 13.641], [3.756, 8.474, 9.481], [8.5, 3.417, 5.367], [6.584, 8.789, 8.287], [6.032, 2.644, 14.743], [0.432, 7.527, 11.705], [1.533, 9.385, 7.306], [3.312, 3.668, 7.6], [7.314, 9.8, 9.336], [6.371, 10.636, 14.011], [0.505, 9.265, 9.699], [5.182, 1.82, 8.042], [0.595, 10.037, 13.639], [8.834, 3.698, 14.948], [6.315, 3.432, 13.38], [1.046, 8.33, 8.485], [10.52, 10.137, 12.136], [8.23, 10.541, 22.042], [4.732, 1.477, 23.569], [10.048, 7.4, 17.984], [9.896, 3.599, 19.378], [1.182, 10.286, 19.807], [4.802, 6.307, 18.304], [6.492, 2.219, 17.99], [1.208, 2.542, 19.357], [9.554, 2.069, 15.606], [9.978, 6.409, 21.761], [1.226, 5.29, 22.046], [2.98, 1.153, 21.758], [2.979, 6.401, 21.751], [6.501, 10.179, 17.989], [9.98, 1.158, 21.75], [0.745, 3.263, 15.69], [10.024, 5.15, 15.527], [6.48, 7.877, 23.143], [1.228, 1.475, 23.57], [0.11, 5.923, 13.809], [3.023, 8.875, 19.459], [1.226, 3.917, 23.52], [1.377, 5.684, 16.3], [7.783, 1.023, 15.956], [4.725, 3.919, 23.524], [8.213, 6.249, 18.177], [2.978, 3.875, 21.564], [4.827, 7.706, 19.719], [6.467, 3.592, 19.467], [8.227, 6.729, 23.576], [9.647, 10.13, 17.883], [3.295, 4.897, 17.81], [1.27, 7.818, 19.732], [1.263, 5.035, 19.789], [9.979, 9.132, 21.563], [6.479, 9.13, 21.56], [6.482, 8.893, 19.484], [9.98, 7.879, 23.148], [4.729, 6.728, 23.565], [3.048, 7.408, 17.969], [9.98, 3.882, 21.562], [8.287, 5.012, 19.879], [2.98, 7.874, 23.139], [2.979, 9.126, 21.555], [9.981, 2.625, 23.144], [6.481, 1.158, 21.752], [6.48, 2.623, 23.148], [2.997, 3.607, 19.424], [4.624, 2.478, 19.611], [8.231, 1.476, 23.57], [1.229, 10.54, 22.042], [2.98, 2.624, 23.148], [9.954, 8.869, 19.437], [4.685, 5.031, 19.918], [8.229, 9.171, 23.516], [1.268, 6.383, 18.247], [4.729, 9.169, 23.513], [8.231, 3.917, 23.518], [4.729, 5.286, 22.045], [6.48, 6.405, 21.754], [8.23, 5.292, 22.048], [3.086, 2.452, 17.449], [4.575, 8.831, 13.475], [8.194, 10.235, 19.965], [1.232, 9.169, 23.514], [4.731, 10.54, 22.042], [4.77, 10.255, 19.905], [4.77, 0.98, 18.106], [1.232, 6.728, 23.572], [9.803, 4.889, 17.772], [6.474, 3.879, 21.567], [8.475, 6.452, 16.016], [5.005, 0.738, 16.136], [8.146, 7.712, 19.578], [8.098, 0.957, 18.265], [7.376, 8.097, 15.399], [2.546, 3.968, 16.13], [6.612, 4.96, 13.778], [6.475, 5.028, 18.043], [1.24, 0.883, 17.895], [6.416, 7.49, 17.531], [8.253, 2.473, 19.761], [3.114, 10.223, 17.976]]}, "run_times": ["melt and quench of 2 cells with the learned potential PET-MAD, 64 runs (155 atoms): 1,879 to 5,284 s each on 4 vCPUs (AMD EPYC, Intel Xeon).", "r²SCAN relaxation, 128 runs (155 atoms): 81 to 1,087 s each on 16 vCPUs (AMD EPYC, Intel Xeon).", "HSE06 single point, 4 runs (155 atoms): 502 to 830 s each on 16 vCPUs (AMD EPYC, Intel Xeon)."]}